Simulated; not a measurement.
{"formula": "FeTaO4", "space_group": "Cmm2", "property": "orbital make-up of the electronic states", "method": {"name": "r²SCAN+U (U = 2.5 eV on Fe), with Löwdin's projections of the states", "program": "our DFT code", "known_error": "In our tests on eleven compounds of Cr to Ni, VASP's U, which acts on other orbitals than our DFT code's, gave the d states 1 to 9 points more of the valence edge, in one made the lowest empty state another band's, and moved the d states' centre up by up to 0.4 eV and the anion's p down by up to 0.6 in the five where those were compared, while another choice of orbitals often changes a share by 10 to 60% of itself."}, "notes": ["Our DFT code projects the states on free atoms' orbitals, made orthogonal by Löwdin's method, and our own script averages over energy, so counts and shares are approximate.", "A shell's centre is the mean energy of the middle 80% of its filled states, over all its element's atoms, and its marks are the means around their 10% and 90% points. Its count includes its share of the bonds, so a formally empty shell has one too.", "What a shell has below the lowest energy that is counted, as in the 2s bands of N, O and F, is left out, so its count can be short.", "Energies are from the valence-band top, and states are counted down to −12 eV. A shell may have gaps between its marks, so its centre is a mean and needn't be a level. Weight in a distant band can pull a mark far out, and the centre too.", "The U lowers the filled states of the shell that it acts on and raises the empty ones, so these figures depend on its size.", "The shares of the highest filled and the lowest empty state are means over any states that are degenerate with them. Those within 0.3 eV can differ, since a flatter band nearby can outweigh that state.", "The rest of the states lies in shells that aren't named, such as most elements' outer s, or in no orbital, as between the atoms. Most metals' empty p shells aren't projected on, so their neighbours' counts and shares take in part of that weight.", "These states are calculated without spin–orbit coupling, which would split Ta 5d.", "The remaining notes are on the crystal's structure and ground state.", "In our tests on oxides, the gap in r²SCAN with a U missed measured ones by 0.5 eV on average, and was about as often too wide as too narrow.", "r²SCAN+U can choose the wrong magnetic order, or give one to a crystal that really has none."], "caution": "The crystal's structure or ground state is in some doubt; see the notes after the results.", "structure": {"cell": {"a": 6.588, "b": 6.646, "c": 9.163}, "sites": [["Fe", "2a", 0, 0, 0], ["Fe", "2a", 0, 0, 0.3242], ["Fe", "2b", 0, 0.5, 0.4948], ["Ta", "2a", 0, 0, 0.6532], ["Ta", "2b", 0, 0.5, 0.1744], ["Ta", "2b", 0, 0.5, 0.8337], ["O", "4d", 0.1985, 0, 0.5007], ["O", "4d", 0.1984, 0, 0.8253], ["O", "4d", 0.2004, 0, 0.1602], ["O", "4e", 0, 0.3007, 0.6689], ["O", "4e", 0, 0.3021, 0.3271], ["O", "4e", 0, 0.3067, 0.9946]], "relaxed_in": "r²SCAN+U (U = 2.5 eV on Fe)", "starting_structure": "a calculated one from the Alexandria database"}, "values": {"filled_shells": {"Fe 3d": {"electrons_per_atom": 5.6, "centre_eV": -5.81, "lower_mark_eV": -6.9, "upper_mark_eV": -1.9}, "Ta 5d": {"electrons_per_atom": 2.3, "centre_eV": -4.14, "lower_mark_eV": -6.1, "upper_mark_eV": -1.9}, "O 2p": {"electrons_per_atom": 5.0, "centre_eV": -2.82, "lower_mark_eV": -5.5, "upper_mark_eV": -0.8}}, "shares_within_0.3_eV_of_the_valence_band_top_percent": {"O 2p": 85, "Fe 3d": 12, "Ta 5d": 2, "the rest": 2}, "shares_within_0.3_eV_of_the_conduction_band_bottom_percent": {"Fe 3d": 84, "Ta 5d": 9, "O 2p": 6, "the rest": 1}, "shares_of_the_highest_filled_state_percent": {"O 2p": 85, "Fe 3d": 12, "Ta 5d": 1, "the rest": 2}, "shares_of_the_lowest_empty_state_percent": {"Fe 3d": 71, "Ta 5d": 18, "O 2p": 6, "the rest": 5}, "other_spins_edge_below_the_valence_band_top_eV": 0.05, "other_spins_edge_above_the_conduction_band_bottom_eV": 0.29, "top_and_bottom_have_opposite_spins": true}, "ground_state": {"method": "r²SCAN+U", "program": "our DFT code", "energy_above_hull_meV_per_atom": 17, "magnetic_order": "ferrimagnetic", "kind_of_order_is_decided_in_this_method": false}, "notes_on_the_results": {"notes": ["The remaining notes are on the crystal's structure and ground state.", "The crystal lies 17 meV per atom above another structure of this formula, one from the Materials Project in space group P2/c.", "The magnetic order is undecided, since the lowest states are too close to rank with confidence.", "The gap depends on the order: in r²SCAN+U and on the same k-points, another state, with opposed spins and no net moment, has a gap that is 0.10 eV wider."]}, "run_times": {"this_property": ["Our DFT code, r²SCAN+U single point with density of states (18 atoms, 108 k-points, 864-point k-mesh for the density of states, spin-polarised): 2.0 min on 16 vCPUs (Intel Xeon)."]}}